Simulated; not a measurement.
{"material": "amorphous Hf₀.₆Ta₀.₄O₂.₂ on 4H-SiC", "family": "amorphous insulators on GaN and silicon carbide", "design": {"channel": "4H-SiC", "host": "Hf", "guest": "Ta", "share": 0.4, "nitrogen": 0}, "what": "one cell of amorphous Hf₀.₆Ta₀.₄O₂.₂", "formula": "Hf18Ta12O66", "method": "Quenched from the melt with the learned potential PET-MAD, which also gave the vibrations, and relaxed with its cell in r²SCAN (our DFT code). The gap with vibrations is from one snapshot, so its difference from the gap at rest is noisy. A gap is at Γ. It passes over one filled level for every 20 anions, and up to as many empty ones that are spread over fewer than ten atoms. The optical permittivity is from r²SCAN in VASP.", "check_against_measurements": {"summary": "Barriers for holes were compared with 18 photoemission values from three groups, mostly of simple oxides on GaN. A change of insulator within one group's values was 0.63 eV off, against 1.03 eV for predicting no change, but among the metal oxides alone it was hardly better than predicting no change. Barriers for electrons failed the same check (1.6 eV off, no better than no change), and oxynitrides, the interface's own dipole and the other properties are unchecked.", "properties": {"barrier for holes": {"bar": "missed, with an error in a change of 0.63 eV, where 0.5 was allowed and predicting no change gives 1.03", "least_change_taken_as_resolved": "0.65 eV"}}, "failed": {"barrier for electrons": "an error in a change of 1.63 eV, against a bar of 0.50 and 1.60 for predicting no change"}}, "known_limit": "Against 12 measured cases on GaN and SiC, ten of this method's conduction edges were within about 0.8 eV, as often high as low. MgO's was about 3 eV too low, and that of an oxide of Al and Ti 1.5 eV too high. So a change in the barrier for electrons between insulators was no better than predicting none.", "caveats": ["By our own rule, a cell is partly crystallised if its cations' strongest Bragg peak is over half a perfect crystal's. Glassy ones have 0.15 to 0.4 of it, and some lie between.", "The hybrid's gaps of these glasses can miss those of real films by about 2 eV either way. Silica's is 9.9 eV against a measured 8.9 (Afanas'ev and Stesmans, 2000), and MgO's barriers on GaN are 2.3 eV for holes and 0.1 for electrons, against a measured 1.2 and 2.8 (Supardan and colleagues, 2019)."], "quench_ps": 13.8, "partly_crystallised": false, "density_g_cm3": 8.071, "optical_permittivity_zz": 4.048, "gap_ev": {"r2scan": 4.275, "hse06": 5.359, "dielectric_dependent_pbe0": 6.101, "dielectric_dependent_pbe0_with_vibrations": 5.751}, "cations": {"Hf": {"anions_around": 6.278, "median_bond_angstrom": 2.088}, "Ta": {"anions_around": 5.917, "median_bond_angstrom": 1.98}}, "largest_force_left_ev_angstrom": 0.038, "structure_from_learned_potential": {"lattice_angstrom": [[10.989, 0.0, 0.0], [0.0, 10.989, 0.0], [0.0, 0.0, 10.989]], "sites_fractional": [["Hf", 0.5374, 0.8278, 0.1085], ["O", 0.2763, 0.7356, 0.6816], ["Hf", 0.881, 0.5392, 0.3716], ["O", 0.8651, 0.3871, 0.0008], ["O", 0.7554, 0.4295, 0.3021], ["O", 0.6801, 0.3054, 0.7288], ["Hf", 0.9767, 0.1294, 0.7072], ["Hf", 0.6806, 0.4787, 0.6306], ["Hf", 0.9636, 0.4987, 0.7177], ["Hf", 0.7066, 0.6624, 0.9099], ["Ta", 0.3894, 0.5409, 0.258], ["Ta", 0.6233, 0.139, 0.6708], ["Ta", 0.0752, 0.9202, 0.3813], ["O", 0.2557, 0.6439, 0.2557], ["O", 0.0186, 0.8107, 0.251], ["O", 0.3605, 0.0968, 0.8277], ["O", 0.0591, 0.5759, 0.4238], ["O", 0.1506, 0.9519, 0.1001], ["Hf", 0.4086, 0.645, 0.5849], ["O", 0.2854, 0.5178, 0.5425], ["O", 0.0767, 0.4073, 0.6101], ["O", 0.7369, 0.8105, 0.7955], ["O", 0.6266, 0.3644, 0.4916], ["O", 0.8786, 0.6455, 0.9739], ["O", 0.0283, 0.3456, 0.361], ["O", 0.5323, 0.7604, 0.9412], ["Hf", 0.8833, 0.736, 0.1402], ["O", 0.2997, 0.4169, 0.3431], ["O", 0.627, 0.1399, 0.2287], ["Ta", 0.971, 0.1839, 0.3664], ["O", 0.4384, 0.01, 0.0679], ["O", 0.0115, 0.6725, 0.7123], ["O", 0.796, 0.0713, 0.7069], ["O", 0.2329, 0.32, 0.7949], ["O", 0.375, 0.5118, 0.0851], ["Hf", 0.7949, 0.9699, 0.876], ["O", 0.6209, 0.8888, 0.2725], ["O", 0.6614, 0.6487, 0.5558], ["O", 0.7933, 0.6928, 0.3248], ["O", 0.7036, 0.7276, 0.0886], ["Ta", 0.293, 0.1949, 0.7026], ["O", 0.6496, 0.1149, 0.5063], ["O", 0.6392, 0.2874, 0.0236], ["O", 0.4895, 0.4759, 0.639], ["Hf", 0.589, 0.1073, 0.0516], ["O", 0.1384, 0.1235, 0.953], ["O", 0.9566, 0.1655, 0.5353], ["Hf", 0.3663, 0.7375, 0.8571], ["O", 0.2315, 0.8716, 0.8558], ["O", 0.0759, 0.8714, 0.542], ["Ta", 0.6445, 0.3019, 0.3271], ["O", 0.3938, 0.3197, 0.9627], ["O", 0.6746, 0.9537, 0.0309], ["O", 0.0817, 0.4862, 0.8669], ["O", 0.3345, 0.8, 0.0586], ["O", 0.4832, 0.7909, 0.5018], ["O", 0.1184, 0.0853, 0.3722], ["Hf", 0.9937, 0.5026, 0.0337], ["O", 0.9093, 0.9095, 0.0333], ["O", 0.1586, 0.0967, 0.6747], ["O", 0.8511, 0.4864, 0.5522], ["O", 0.9794, 0.9495, 0.786], ["Ta", 0.2453, 0.4274, 0.9333], ["O", 0.6615, 0.1182, 0.8744], ["Ta", 0.1495, 0.4413, 0.4639], ["Ta", 0.5182, 0.4123, 0.0349], ["O", 0.5572, 0.9827, 0.6992], ["O", 0.7965, 0.2039, 0.3514], ["Hf", 0.7201, 0.0163, 0.3672], ["O", 0.0877, 0.6896, 0.0641], ["O", 0.2255, 0.8686, 0.3195], ["Hf", 0.6165, 0.73, 0.3813], ["O", 0.5043, 0.7061, 0.7318], ["Hf", 0.6224, 0.8234, 0.6413], ["Hf", 0.1029, 0.8212, 0.7134], ["O", 0.2755, 0.2851, 0.5399], ["O", 0.3121, 0.5714, 0.8731], ["Hf", 0.2804, 0.0055, 0.9661], ["O", 0.9389, 0.5656, 0.1968], ["O", 0.9814, 0.1502, 0.1805], ["O", 0.4647, 0.2239, 0.6372], ["O", 0.7813, 0.5314, 0.7802], ["O", 0.5928, 0.52, 0.9331], ["O", 0.1517, 0.4116, 0.0728], ["Ta", 0.1903, 0.779, 0.1639], ["O", 0.8891, 0.1276, 0.9364], ["O", 0.5398, 0.4138, 0.2101], ["O", 0.5023, 0.6886, 0.2316], ["Ta", 0.4257, 0.3702, 0.5014], ["Ta", 0.0118, 0.0555, 0.049], ["Hf", 0.7861, 0.2797, 0.8836], ["O", 0.9022, 0.9924, 0.3567], ["O", 0.4754, 0.2646, 0.3755], ["O", 0.4795, 0.5527, 0.4149], ["O", 0.707, 0.875, 0.4879], ["O", 0.929, 0.2975, 0.7669]]}, "structure_after_r2scan": {"lattice_angstrom": [[10.921, 0.084, -0.103], [0.084, 10.983, 0.134], [-0.103, 0.134, 11.051]], "sites_fractional": [["Hf", 0.5365, 0.8284, 0.1057], ["O", 0.2746, 0.7362, 0.6812], ["Hf", 0.8803, 0.5352, 0.3713], ["O", 0.8706, 0.3845, 0.0009], ["O", 0.752, 0.4248, 0.3121], ["O", 0.6807, 0.3072, 0.7262], ["Hf", 0.9783, 0.1325, 0.709], ["Hf", 0.6821, 0.48, 0.6298], ["Hf", 0.9652, 0.4977, 0.7186], ["Hf", 0.706, 0.6634, 0.9082], ["Ta", 0.3935, 0.5381, 0.2574], ["Ta", 0.6279, 0.1435, 0.6632], ["Ta", 0.0747, 0.9152, 0.381], ["O", 0.258, 0.6412, 0.2525], ["O", 0.0167, 0.8105, 0.2486], ["O", 0.3636, 0.0936, 0.831], ["O", 0.0584, 0.5762, 0.4221], ["O", 0.15, 0.9515, 0.1001], ["Hf", 0.4063, 0.6481, 0.5842], ["O", 0.2856, 0.5209, 0.5398], ["O", 0.0788, 0.4099, 0.612], ["O", 0.7348, 0.8147, 0.7956], ["O", 0.6253, 0.3636, 0.4973], ["O", 0.8785, 0.6439, 0.9736], ["O", 0.0276, 0.3441, 0.3639], ["O", 0.5302, 0.764, 0.9391], ["Hf", 0.8839, 0.7338, 0.138], ["O", 0.2993, 0.42, 0.3449], ["O", 0.6202, 0.1402, 0.227], ["Ta", 0.9734, 0.1813, 0.3671], ["O", 0.4368, 0.008, 0.0689], ["O", 0.0096, 0.6732, 0.7161], ["O", 0.7966, 0.0765, 0.7049], ["O", 0.2372, 0.3196, 0.799], ["O", 0.3764, 0.5082, 0.0847], ["Hf", 0.7922, 0.9722, 0.876], ["O", 0.6215, 0.8878, 0.2681], ["O", 0.6612, 0.6525, 0.5574], ["O", 0.7908, 0.6897, 0.3248], ["O", 0.7044, 0.7291, 0.0839], ["Ta", 0.2947, 0.1962, 0.7062], ["O", 0.6493, 0.1223, 0.4962], ["O", 0.6473, 0.2874, 0.0258], ["O", 0.4902, 0.4802, 0.6404], ["Hf", 0.5837, 0.1099, 0.047], ["O", 0.1362, 0.1225, 0.9498], ["O", 0.9576, 0.1658, 0.535], ["Hf", 0.3657, 0.7358, 0.8547], ["O", 0.2295, 0.8706, 0.8535], ["O", 0.0734, 0.8687, 0.5422], ["Ta", 0.6427, 0.2958, 0.3348], ["O", 0.4001, 0.3143, 0.9692], ["O", 0.6725, 0.9578, 0.0304], ["O", 0.0829, 0.4858, 0.8705], ["O", 0.3314, 0.8008, 0.0573], ["O", 0.4802, 0.7928, 0.4985], ["O", 0.12, 0.0796, 0.3742], ["Hf", 0.9958, 0.4998, 0.0368], ["O", 0.9083, 0.9119, 0.031], ["O", 0.1598, 0.0999, 0.6772], ["O", 0.8515, 0.4884, 0.5535], ["O", 0.9787, 0.9511, 0.7853], ["Ta", 0.2481, 0.4256, 0.9369], ["O", 0.6588, 0.1223, 0.8709], ["Ta", 0.15, 0.4399, 0.4649], ["Ta", 0.5228, 0.4107, 0.0383], ["O", 0.56, 0.9885, 0.6908], ["O", 0.7984, 0.1982, 0.3444], ["Hf", 0.7185, 0.0152, 0.3621], ["O", 0.0846, 0.6891, 0.0671], ["O", 0.2252, 0.8609, 0.321], ["Hf", 0.6153, 0.7316, 0.3811], ["O", 0.5045, 0.709, 0.7305], ["Hf", 0.6205, 0.8262, 0.6386], ["Hf", 0.0993, 0.8213, 0.7145], ["O", 0.2741, 0.2892, 0.543], ["O", 0.3136, 0.5692, 0.8726], ["Hf", 0.2785, 0.001, 0.9654], ["O", 0.9362, 0.5608, 0.1969], ["O", 0.9842, 0.1491, 0.1808], ["O", 0.4649, 0.2272, 0.64], ["O", 0.781, 0.528, 0.7819], ["O", 0.594, 0.5216, 0.9369], ["O", 0.1561, 0.4069, 0.0756], ["Ta", 0.1888, 0.7787, 0.1645], ["O", 0.8882, 0.1289, 0.9319], ["O", 0.5417, 0.4087, 0.2133], ["O", 0.5045, 0.6866, 0.2291], ["Ta", 0.4264, 0.3738, 0.505], ["Ta", 0.0108, 0.0579, 0.0488], ["Hf", 0.7855, 0.284, 0.8831], ["O", 0.9022, 0.9894, 0.3574], ["O", 0.4724, 0.2674, 0.3812], ["O", 0.4804, 0.5519, 0.4155], ["O", 0.7039, 0.8768, 0.4856], ["O", 0.9292, 0.3001, 0.7669]]}, "run_times": ["r²SCAN and HSE06 on the channel's crystal in our DFT code (8 atoms): 8 s on 16 vCPUs (Intel Xeon).", "melt, quench and vibrations of the glass with PET-MAD, 6 runs (96 atoms): 2,324 to 2,488 s each on 4 vCPUs (AMD EPYC).", "r²SCAN relaxation of the glass in our DFT code, 6 runs (96 atoms): 133 to 468 s each on 16 vCPUs (AMD EPYC, Intel Xeon).", "levels of the glass in our DFT code, once with HSE06 and twice with dielectric-dependent PBE0, 6 runs (96 atoms): 323 to 641 s each on 16 vCPUs (AMD EPYC, Intel Xeon).", "melt and quench of the insulator on the channel with PET-MAD, 10 runs (276 atoms): 741 to 1,582 s each on 16 vCPUs (AMD EPYC, Intel Xeon).", "r²SCAN relaxation of the stack in our DFT code, 10 runs (372 atoms): 220 to 579 s each on 16 vCPUs (AMD EPYC, Intel Xeon)."]}